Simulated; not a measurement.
{"formula": "Ca2InSn5", "space_group": "Pbam", "property": "electric field gradients and quadrupole couplings", "method": {"name": "r²SCAN", "program": "dft", "known_error": "In our tests on 74 crystals, 83 quadrupole couplings of various elements lay typically 10% from the measured ones, and within 25% four times in five, though small ones can be far off."}, "notes": ["The gradients are for atoms at rest. Vzz is the tensor's principal value of largest size. A coupling is the size of eQVzz/h, for the isotope's tabulated quadrupole moment Q (Stone, IAEA, INDC(NDS)-0833, 2021). A site's number counts its element's sites in the structure's order.", "Spin–orbit coupling is left out, which can move the gradients at and beside In and Sn. In our tests it moved some heavy elements' by next to nothing, and Bi's in Bi₂Se₃ by over half.", "The remaining notes are on the crystal's structure and ground state.", "r²SCAN puts grey tin, the reference for Sn, about 0.1 eV per atom too far below white tin, the metal (against the real difference in Mehl et al., arXiv:2010.07168). So a metal's formation energy can be about 0.1 eV too high for each Sn atom, as our fit to measured intermetallics also finds, with a wide scatter. That changes its energy above the hull only where elemental Sn is a competing phase."], "caution": "Some of these results are doubtful; see the notes after them.", "values": {"sites": {"Ca": {"Vzz_1e21_V_per_m2": 0.14, "asymmetry": 0.75, "isotope": "43Ca", "quadrupole_coupling_size_MHz": 0.135, "highest_NQR_line_MHz": 0.027}, "In": {"Vzz_1e21_V_per_m2": 4.56, "asymmetry": 0.01, "Vzz_axis": "at 46° to its shortest bond (to Sn)", "isotope": "115In", "quadrupole_coupling_size_MHz": 85.1, "highest_NQR_line_MHz": 14.2}, "Sn1": {"Vzz_1e21_V_per_m2": 14.1, "asymmetry": 0.17}, "Sn2": {"Vzz_1e21_V_per_m2": 12.6, "asymmetry": 0.24}, "Sn3": {"Vzz_1e21_V_per_m2": 13.3, "asymmetry": 0.08}}}, "structure": {"cell": {"a": 6.711, "b": 13.352, "c": 4.728}, "sites": [["Ca", "4g", 0.2416, 0.3727, 0], ["In", "2b", 0, 0, 0.5], ["Sn", "2d", 0, 0.5, 0.5], ["Sn", "4g", 0.242, 0.123, 0], ["Sn", "4h", 0.0092, 0.7498, 0.5]], "relaxed_in": "r²SCAN", "starting_structure": "a calculated one from the Alexandria database"}, "ground_state": {"method": "r²SCAN", "program": "dft", "energy_above_hull_meV_per_atom": 49, "magnetic_order": "none"}, "notes_on_the_results": {"notes": ["Among the atoms of In, Vzz lies along 2 different directions.", "By Löwdin's projections, In's p orbital along the axis of Vzz holds 0.57 electrons, and the two across it 0.68 each on average. These counts move charge from anions to cations, so they compare only between sites with like neighbours, and to about 0.03 electron. In our tests an imbalance of under 0.2 electron followed the gradient poorly.", "At Ca, Sn1, Sn2 and Sn3, a coarser mesh of k-points may change the gradient by up to a quarter, or by 0.04 × 10²¹ V/m² where it is small."]}, "run_times": {"this_property": ["r²SCAN single point with electric field gradients, 2 runs (16 atoms): 17 s (216 k-points) and 25 s (448 k-points) on 16 vCPUs (AMD EPYC).", "r²SCAN single point (16 atoms, 216 k-points): 23 s on 16 vCPUs (AMD EPYC).", "Together these used 17 vCPU-minutes."]}}